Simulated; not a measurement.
{"formula": "Ba2CrNbS6", "space_group": "C2/m", "property": "effective masses", "method": {"name": "r²SCAN without spin–orbit coupling or phonons, as the bare bands' conductivity masses, averaged over each edge's carriers at 300 K", "program": "The DFT code and BoltzTraP2 26.3.1", "known_error": "We have no test on magnets, whose masses depend strongly on the functional."}, "notes": ["A carrier's mass is the harmonic mean over directions.", "The distance to the next band is the least at one k-point, among the states within 0.1 eV of the edge.", "The moments are held in their order, which a real crystal may have lost at 300 K. Another order, even of nearly the same energy, can halve or double a heavy mass.", "The remaining notes are on the crystal's structure and ground state.", "r²SCAN can choose the wrong magnetic order, or give one to a crystal that really has none."], "caution": "The crystal's structure or ground state is in some doubt; see the notes after the results.", "values": {"electron_mass_mₑ": 0.94, "electron_masses_by_direction_mₑ": {"along b": 0.35, "at 7° from the normal to the ab plane": 4.2, "at 7° from a": 14}, "electron_density_of_states_mass_mₑ": 1.7, "effective_density_of_conduction_states_at_300_K_per_cm3": 5.5e+19, "distance_to_the_next_conduction_band_of_its_spin_eV": 0.15, "hole_mass_mₑ": 1.4, "hole_masses_by_direction_mₑ": {"along b": 0.74, "at 5° from [10−1]": 1.5, "at 2° from [101]": 4.5}, "hole_density_of_states_mass_mₑ": 2.0, "effective_density_of_valence_states_at_300_K_per_cm3": 7.3e+19, "distance_to_the_next_valence_band_of_its_spin_eV": 0.0}, "structure": {"cell": {"a": 11.84, "b": 6.819, "c": 12.382, "beta": 112.58}, "sites": [["Ba", "4i", 0.1276, 0, 0.3667], ["Ba", "4i", 0.2868, 0, 0.8772], ["Cr", "4i", 0.4266, 0, 0.2432], ["Nb", "2a", 0, 0, 0], ["Nb", "2d", 0, 0.5, 0.5], ["S", "4i", 0.222, 0, 0.1001], ["S", "4i", 0.3671, 0, 0.6106], ["S", "8j", 0.0147, 0.2516, 0.8652], ["S", "8j", 0.1226, 0.257, 0.6425]], "relaxed_in": "r²SCAN", "starting_structure": "a calculated one from the Alexandria database"}, "ground_state": {"method": "r²SCAN", "program": "dft", "energy_above_hull_meV_per_atom": 24, "magnetic_order": "antiferromagnetic"}, "notes_on_the_results": {"notes": ["The magnetic cell is twice as large as the crystal's primitive cell. That folds the bands, so the next band can be the same one, brought from another wavevector.", "The remaining notes are on the crystal's structure and ground state.", "The crystal's relaxation began in space group R-3m with 20 atoms in the primitive cell, and didn't keep that symmetry.", "Without a U, the gap in r²SCAN of a compound with moments on an open d shell can be several times too narrow."]}, "run_times": {"this_property": ["r²SCAN single point with band energies, 9 runs (40 atoms, 48 k-points, spin-polarised): from 51 s (bands at 1 k-point) to 4.1 min (bands at 160 k-points) on 16 vCPUs (AMD EPYC), summing to 27 min.", "BoltzTraP2, band interpolation and Boltzmann transport (40 atoms, 34 bands, 644 irreducible k-points): 15 s on 4 vCPUs (Intel Xeon).", "Together these used 7.1 vCPU-hours."]}}